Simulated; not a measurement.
{"material": "K(110) on Ta-ended TaB₂(0001) (aluminium diboride structure)", "family": "metal films on borides", "design": {"metal": "K(110)", "substrate": "TaB2(0001):Ta"}, "interface": "K(110) on Ta-ended TaB₂(0001) (aluminium diboride structure)", "metal_structure": "bcc", "model": "A clean film on a clean face, at 0 K. It is strained to a common cell with at least six of its atoms to a layer, and never to a smaller one or a multiple of that, even where the two lattices match, so it usually meets the face at many different sites. The work of adhesion is the work to part them, or twice the metal's surface energy if that is less. The contact angle follows from it by the Young–Dupré equation.", "method": "r²SCAN+rVV10 with PAW at 450 eV, in the DFT code. The learned potential PET-MAD searched for the face's reconstruction and the film's placing, and DFT relaxed the lowest that it found, with the ceramic's lower half held and the film's outer layers rigid. There is no dipole correction. Each material's crystal and surface energy, and an insulator's band edges, were calculated once beforehand, and aren't among this design's timed runs.", "check_against_measurements": {"summary": "The work of adhesion was compared with published wetting, mostly read at second hand (Samsonov 1973, Passerone 2006 and 2007, and others). Nearly all is of liquid drops, whose works were divided by 0.78, the median ratio of the liquids' measured tensions to the calculated surface energies. On 18 pairs, changes were 1.21 J/m² off, against 1.36 for predicting none. All 18 were calculated to wet fully, though 13 were measured at over 90°, perhaps on oxidised faces. Each value is then twice the metal's surface energy, whatever the substrate. With one disputed pair, Cu on TiB₂, the method is no better than predicting no change. The height is unchecked. Those pairs are all on TiB₂, ZrB₂ and HfB₂, so the other borides are unchecked, as are films of Sb, Bi and compounds.", "properties": {"work of adhesion": {"bar": "missed, with an error in a change of 1.21 J/m² where at most 0.45 was allowed, and 55% of signs right where 80% were needed", "least_change_taken_as_resolved": "1.3 J/m²"}}}, "work_of_adhesion_J_per_m2": 0.26, "work_to_part_J_per_m2": 1.19, "work_to_part_before_sides_relax_J_per_m2": 1.2, "work_to_part_by_PET_MAD_J_per_m2": 0.57, "given_back_as_sides_relax_J_per_m2": {"film": 0.01, "ceramic": 0.01}, "contact_angle_degrees": 0, "metal_surface_energy_J_per_m2": 0.13, "ceramic_surface_energy_mean_of_both_faces_J_per_m2": 2.98, "first_layer_above_highest_ceramic_atom_angstrom": 3.19, "first_layer_to_nearest_ceramic_atom": {"K–B": {"least_angstrom": 4.74, "mean_angstrom": 4.8, "film_atoms": 6, "film_atoms_near_the_least": 6, "near_means_within_angstrom": 0.35}, "K–Ta": {"least_angstrom": 3.22, "mean_angstrom": 3.44, "film_atoms": 6, "film_atoms_near_the_least": 6, "near_means_within_angstrom": 0.35}}, "in_the_top_angstrom_of_a_cell_of_the_bare_face": "1 Ta", "area_angstrom2": 123.7, "film_principal_strains": [0.0291, 0.0083], "angle_as_laid_between_film_shortest_in_plane_bond_and_face_shortest_repeat_degrees": 0.0, "k_mesh": [3, 2, 1], "structure_relaxed_by_PET_MAD": {"cell_angstrom": [[-9.259, 0.0, 0.0], [4.629, -13.364, 0.0], [0.0, 0.0, 33.868]], "elements": ["B", "B", "B", "B", "B", "B", "B", "B", "B", "B", "B", "B", "B", "B", "B", "B", "B", "B", "B", "B", "B", "B", "B", "B", "B", "B", "B", "B", "B", "B", "Ta", "Ta", "Ta", "Ta", "Ta", "Ta", "Ta", "Ta", "Ta", "Ta", "Ta", "Ta", "Ta", "Ta", "Ta", "B", "B", "B", "B", "B", "B", "B", "B", "B", "B", "B", "B", "B", "B", "B", "B", "B", "B", "B", "B", "B", "B", "B", "B", "B", "B", "B", "B", "B", "B", "Ta", "Ta", "Ta", "Ta", "Ta", "Ta", "Ta", "Ta", "Ta", "Ta", "Ta", "Ta", "Ta", "Ta", "Ta", "B", "B", "B", "B", "B", "B", "B", "B", "B", "B", "B", "B", "B", "B", "B", "B", "B", "B", "B", "B", "B", "B", "B", "B", "B", "B", "B", "B", "B", "B", "Ta", "Ta", "Ta", "Ta", "Ta", "Ta", "Ta", "Ta", "Ta", "Ta", "Ta", "Ta", "Ta", "Ta", "Ta", "K", "K", "K", "K", "K", "K", "K", "K", "K", "K", "K", "K", "K", "K", "K", "K", "K", "K", "K", "K", "K", "K", "K", "K"], "positions_angstrom": [[-3.087, -8.909, 5.5], [-4.63, -6.236, 5.5], [-6.173, -3.564, 5.5], [-7.716, -0.891, 5.5], [-0.0, -8.909, 5.5], [-1.544, -6.236, 5.5], [-3.087, -3.564, 5.5], [-4.63, -0.891, 5.5], [-1.544, -11.582, 5.5], [3.086, -8.909, 5.5], [1.543, -6.236, 5.5], [-0.0, -3.564, 5.5], [-1.544, -0.891, 5.5], [1.543, -11.582, 5.5], [-4.63, -11.582, 5.5], [-1.543, -9.8, 5.5], [-3.086, -7.128, 5.5], [-4.629, -4.455, 5.5], [-6.172, -1.782, 5.5], [1.544, -9.8, 5.5], [0.0, -7.128, 5.5], [-1.543, -4.455, 5.5], [-3.086, -1.782, 5.5], [0.0, -12.473, 5.5], [-4.629, -9.8, 5.5], [-6.172, -7.128, 5.5], [-7.715, -4.455, 5.5], [0.0, -1.782, 5.5], [3.087, -12.473, 5.5], [-3.086, -12.473, 5.5], [-3.086, -10.691, 7.149], [-4.629, -8.018, 7.149], [-6.172, -5.346, 7.149], [-7.716, -2.673, 7.149], [0.0, -10.691, 7.149], [-1.543, -8.018, 7.149], [-3.086, -5.346, 7.149], [-4.629, -2.673, 7.149], [-6.172, -0.0, 7.149], [3.086, -10.691, 7.149], [1.543, -8.018, 7.149], [0.0, -5.346, 7.149], [-1.543, -2.673, 7.149], [-3.086, -0.0, 7.149], [-0.0, -0.0, 7.149], [-3.086, -8.909, 8.772], [-4.629, -6.236, 8.772], [-6.172, -3.564, 8.772], [-7.716, -0.891, 8.772], [0.0, -8.909, 8.772], [-1.543, -6.236, 8.772], [-3.086, -3.564, 8.772], [-4.629, -0.891, 8.772], [-1.543, -11.582, 8.772], [3.086, -8.909, 8.772], [1.543, -6.236, 8.772], [0.0, -3.564, 8.772], [-1.543, -0.891, 8.772], [1.543, -11.582, 8.772], [-4.629, -11.582, 8.772], [-1.543, -9.8, 8.772], [-3.086, -7.127, 8.772], [-4.629, -4.455, 8.772], [-6.172, -1.782, 8.772], [1.543, -9.8, 8.772], [-0.0, -7.127, 8.772], [-1.543, -4.455, 8.772], [-3.086, -1.782, 8.772], [-0.0, -12.473, 8.772], [-4.629, -9.8, 8.772], [-6.172, -7.127, 8.772], [1.543, -4.455, 8.772], [-0.0, -1.782, 8.772], [3.086, -12.473, 8.772], [-3.086, -12.473, 8.772], [-3.087, -10.692, 10.416], [-4.628, -8.018, 10.421], [-6.171, -5.344, 10.419], [-7.715, -2.672, 10.432], [0.0, -10.691, 10.425], [-1.543, -8.018, 10.427], [-3.086, -5.344, 10.42], [-4.629, -2.673, 10.419], [-6.174, 0.001, 10.428], [3.088, -10.692, 10.42], [1.544, -8.017, 10.428], [-0.0, -5.345, 10.421], [-1.543, -2.672, 10.427], [-3.085, 0.0, 10.428], [0.001, 0.002, 10.416], [-3.087, -8.909, 12.081], [-4.632, -6.236, 12.08], [-6.173, -3.562, 12.085], [-7.717, -0.89, 12.086], [-0.0, -8.907, 12.082], [-1.541, -6.236, 12.08], [-3.086, -3.559, 12.081], [-4.631, -0.89, 12.081], [-1.544, -11.582, 12.083], [3.086, -8.906, 12.078], [1.543, -6.235, 12.078], [-0.0, -3.563, 12.084], [-1.544, -0.89, 12.083], [1.539, -11.583, 12.08], [-4.628, -11.583, 12.083], [-1.544, -9.799, 12.08], [-3.086, -7.127, 12.079], [-4.632, -4.451, 12.082], [-6.174, -1.78, 12.085], [1.54, -9.797, 12.079], [-0.001, -7.126, 12.082], [-1.541, -4.451, 12.082], [-3.087, -1.78, 12.082], [-0.002, -12.47, 12.084], [-4.628, -9.798, 12.081], [-6.173, -7.125, 12.082], [-7.717, -4.452, 12.082], [-0.001, -1.78, 12.084], [3.085, -12.474, 12.082], [-3.088, -12.472, 12.088], [-3.084, -10.686, 13.62], [-4.627, -8.02, 13.614], [-6.172, -5.35, 13.618], [-7.717, -2.676, 13.625], [-0.0, -10.689, 13.622], [-1.546, -8.024, 13.617], [-3.084, -5.35, 13.602], [-4.625, -2.67, 13.62], [-1.54, -13.364, 13.624], [3.085, -10.69, 13.601], [1.547, -8.014, 13.618], [0.003, -5.347, 13.622], [-1.542, -2.669, 13.62], [1.541, -13.369, 13.62], [4.626, -13.369, 13.623], [-3.018, -18.898, 17.149], [-4.636, -14.535, 17.18], [-1.922, -23.705, 17.022], [-7.601, -18.891, 17.07], [-9.331, -14.675, 17.176], [-6.566, -23.627, 17.188], [-4.926, -21.135, 20.814], [-6.427, -16.69, 20.891], [-8.066, -12.245, 20.876], [-0.269, -21.234, 20.751], [-1.776, -16.746, 20.91], [-3.43, -12.327, 20.955], [-3.35, -18.977, 24.619], [-4.893, -14.522, 24.619], [-1.807, -23.431, 24.619], [-7.979, -18.977, 24.619], [-9.523, -14.522, 24.619], [-6.436, -23.431, 24.619], [-4.893, -21.204, 28.368], [-6.436, -16.749, 28.368], [-7.979, -12.295, 28.368], [-0.264, -21.204, 28.368], [-1.807, -16.749, 28.368], [-3.35, -12.295, 28.368]]}, "structure_relaxed_by_DFT": {"cell_angstrom": [[-9.259, 0.0, 0.0], [4.629, -13.364, 0.0], [0.0, 0.0, 33.868]], "elements": ["B", "B", "B", "B", "B", "B", "B", "B", "B", "B", "B", "B", "B", "B", "B", "B", "B", "B", "B", "B", "B", "B", "B", "B", "B", "B", "B", "B", "B", "B", "Ta", "Ta", "Ta", "Ta", "Ta", "Ta", "Ta", "Ta", "Ta", "Ta", "Ta", "Ta", "Ta", "Ta", "Ta", "B", "B", "B", "B", "B", "B", "B", "B", "B", "B", "B", "B", "B", "B", "B", "B", "B", "B", "B", "B", "B", "B", "B", "B", "B", "B", "B", "B", "B", "B", "Ta", "Ta", "Ta", "Ta", "Ta", "Ta", "Ta", "Ta", "Ta", "Ta", "Ta", "Ta", "Ta", "Ta", "Ta", "B", "B", "B", "B", "B", "B", "B", "B", "B", "B", "B", "B", "B", "B", "B", "B", "B", "B", "B", "B", "B", "B", "B", "B", "B", "B", "B", "B", "B", "B", "Ta", "Ta", "Ta", "Ta", "Ta", "Ta", "Ta", "Ta", "Ta", "Ta", "Ta", "Ta", "Ta", "Ta", "Ta", "K", "K", "K", "K", "K", "K", "K", "K", "K", "K", "K", "K", "K", "K", "K", "K", "K", "K", "K", "K", "K", "K", "K", "K"], "positions_angstrom": [[-3.087, -8.909, 5.5], [-4.63, -6.236, 5.5], [-6.173, -3.564, 5.5], [-7.716, -0.891, 5.5], [-0.0, -8.909, 5.5], [-1.544, -6.236, 5.5], [-3.087, -3.564, 5.5], [-4.63, -0.891, 5.5], [-1.544, -11.582, 5.5], [3.086, -8.909, 5.5], [1.543, -6.236, 5.5], [-0.0, -3.564, 5.5], [-1.544, -0.891, 5.5], [1.543, -11.582, 5.5], [-4.63, -11.582, 5.5], [-1.543, -9.8, 5.5], [-3.086, -7.128, 5.5], [-4.629, -4.455, 5.5], [-6.172, -1.782, 5.5], [1.544, -9.8, 5.5], [0.0, -7.128, 5.5], [-1.543, -4.455, 5.5], [-3.086, -1.782, 5.5], [0.0, -12.473, 5.5], [-4.629, -9.8, 5.5], [-6.172, -7.128, 5.5], [-7.715, -4.455, 5.5], [0.0, -1.782, 5.5], [3.087, -12.473, 5.5], [-3.086, -12.473, 5.5], [-3.086, -10.691, 7.149], [-4.629, -8.018, 7.149], [-6.172, -5.346, 7.149], [-7.716, -2.673, 7.149], [0.0, -10.691, 7.149], [-1.543, -8.018, 7.149], [-3.086, -5.346, 7.149], [-4.629, -2.673, 7.149], [-6.172, -0.0, 7.149], [3.086, -10.691, 7.149], [1.543, -8.018, 7.149], [0.0, -5.346, 7.149], [-1.543, -2.673, 7.149], [-3.086, -0.0, 7.149], [0.0, -0.0, 7.149], [-3.086, -8.909, 8.772], [-4.629, -6.236, 8.772], [-6.172, -3.564, 8.772], [-7.716, -0.891, 8.772], [0.0, -8.909, 8.772], [-1.543, -6.236, 8.772], [-3.086, -3.564, 8.772], [-4.629, -0.891, 8.772], [-1.543, -11.582, 8.772], [3.086, -8.909, 8.772], [1.543, -6.236, 8.772], [0.0, -3.564, 8.772], [-1.543, -0.891, 8.772], [1.543, -11.582, 8.772], [-4.629, -11.582, 8.772], [-1.543, -9.8, 8.772], [-3.086, -7.127, 8.772], [-4.629, -4.455, 8.772], [-6.172, -1.782, 8.772], [1.543, -9.8, 8.772], [0.0, -7.127, 8.772], [-1.543, -4.455, 8.772], [-3.086, -1.782, 8.772], [0.0, -12.473, 8.772], [-4.629, -9.8, 8.772], [-6.172, -7.127, 8.772], [1.543, -4.455, 8.772], [0.0, -1.782, 8.772], [3.086, -12.473, 8.772], [-3.086, -12.473, 8.772], [-3.084, -10.69, 10.427], [-4.63, -8.018, 10.431], [-6.174, -5.346, 10.428], [-7.716, -2.672, 10.429], [-0.001, -10.691, 10.429], [-1.542, -8.019, 10.431], [-3.086, -5.346, 10.427], [-4.63, -2.671, 10.428], [-6.172, -0.0, 10.427], [3.085, -10.69, 10.426], [1.542, -8.018, 10.43], [0.001, -5.346, 10.429], [-1.542, -2.672, 10.428], [-3.088, -0.0, 10.427], [0.001, -0.001, 10.426], [-3.085, -8.909, 12.089], [-4.632, -6.244, 12.08], [-6.176, -3.564, 12.085], [-7.715, -0.894, 12.088], [-0.001, -8.91, 12.094], [-1.54, -6.241, 12.082], [-3.085, -3.56, 12.078], [-4.63, -0.891, 12.091], [-1.541, -11.583, 12.088], [3.085, -8.906, 12.086], [1.542, -6.239, 12.091], [0.001, -3.562, 12.091], [-1.544, -0.895, 12.087], [1.539, -11.586, 12.082], [-4.628, -11.584, 12.072], [-1.541, -9.798, 12.091], [-3.086, -7.132, 12.085], [-4.632, -4.452, 12.074], [-6.173, -1.778, 12.089], [1.54, -9.796, 12.085], [0.001, -7.127, 12.093], [-1.539, -4.449, 12.08], [-3.086, -1.777, 12.088], [-0.001, -12.474, 12.092], [-4.628, -9.793, 12.08], [-6.174, -7.128, 12.09], [-7.717, -4.452, 12.089], [0.001, -1.782, 12.09], [3.084, -12.476, 12.078], [-3.082, -12.473, 12.081], [-3.095, -10.693, 13.584], [-4.63, -8.018, 13.617], [-6.165, -5.345, 13.588], [-7.712, -2.672, 13.611], [0.005, -10.696, 13.604], [-1.544, -8.014, 13.614], [-3.088, -5.343, 13.561], [-4.63, -2.681, 13.589], [-1.549, -13.36, 13.608], [3.09, -10.695, 13.564], [1.542, -8.02, 13.614], [-0.007, -5.341, 13.599], [-1.548, -2.674, 13.611], [1.548, -13.361, 13.61], [4.63, -13.354, 13.583], [-2.992, -19.059, 16.817], [-4.722, -14.664, 16.819], [-1.855, -23.595, 16.817], [-7.57, -19.024, 16.761], [-9.317, -14.613, 16.814], [-6.432, -23.584, 16.816], [-4.916, -21.172, 20.747], [-6.433, -16.722, 20.801], [-8.039, -12.273, 20.822], [-0.28, -21.19, 20.762], [-1.79, -16.734, 20.794], [-3.408, -12.297, 20.803], [-3.351, -18.974, 24.615], [-4.894, -14.519, 24.615], [-1.807, -23.428, 24.615], [-7.98, -18.974, 24.615], [-9.523, -14.519, 24.615], [-6.437, -23.428, 24.615], [-4.894, -21.201, 28.364], [-6.437, -16.747, 28.364], [-7.98, -12.292, 28.364], [-0.264, -21.201, 28.364], [-1.807, -16.747, 28.364], [-3.35, -12.292, 28.364]]}, "work_of_adhesion_is_capped": "The calculated work to part is larger than the metal's own work of cohesion, so the work of adhesion is the latter. The work to part is the interface's, and a margin of under about 0.1 J/m² doesn't settle which would break first.", "run_times": ["search of a film's placings with PET-MAD (159 atoms): 93 s on 16 vCPUs (AMD EPYC).", "r²SCAN+rVV10 relaxation of a slab, 5 runs (24 to 159 atoms): 25 to 367 s each on 16 vCPUs (AMD EPYC, Intel Xeon)."]}